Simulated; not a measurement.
{"step": "Al(CH3CH(CH3)O)(N(CH3)2)2* → Al(CH3CH(CH3)O)(N(CH3)2)* + N(CH3)2*", "face": "Al₃Ti(110)", "about": "Part of a network of reactions for the thermal atomic layer deposition of Al3Ti on itself. The slab was cut from the crystal at rev-vdW-DF2's lattice (a = 3.833, c = 8.610 Å), and is 8.1 Å thick, with its lowest 57% of atoms held and Al outermost. In rev-vdW-DF2 it had the lowest surface energy of 23 endings of 9 low-index faces that aren't polar, each in its smallest cell, at chemical potentials midway between those of the film's equilibria with its two neighbouring solids. In rev-vdW-DF2's tests of this slab with Cl, CO and an adatom, a finer k-mesh than the energies' moved an energy of adsorption by up to 0.03 eV (1.9%), a wider cell (where the site was the same) by 0.007 eV (0.5%), and more held layers by 0.07 eV (4.5%), where the percentages are of those energies' mean size.", "method": "Plane-wave PAW DFT in our DFT code. rev-vdW-DF2 made the structures and vibrations, from starts that learned potentials proposed, and r²SCAN+rVV10, optB88-vdW and RPBE are single points on those structures. optB88-vdW is close kin to rev-vdW-DF2, so their agreement shows little, and RPBE has no dispersion, so it binds large fragments too weakly. A star marks what is adsorbed. Each fragment is alone in its cell on a clean face, where a film that grows is crowded and rough. Energies are electronic, with no zero-point energy unless they say so. The slab is Al88Ti24, with its lowest 64 atoms held, in a cell of 1.87 nm² by 27.5 Å, with a dipole correction. Its k-mesh is 2×2 shifted for structures and 2×2 shifted for energies, which are extrapolated from a Gaussian smearing of 0.2 eV. Each energy had a search for lower electronic states. rev-vdW-DF2's also tested for a magnet, and the other methods have spin only where it found one. Wavenumbers are with the slab held still, so by the reduced mass the stretch of a bond to one of its atoms is too low, by up to about half where that atom is much the lighter. Reactants and products are each at their lowest found, and apart, from runs that aren't among those timed here. Free molecules and solids were relaxed in rev-vdW-DF2 too, in cells and meshes of their own, and each method has one cutoff for them and the slab. Atoms count as bonded within 1.22 times the sum of their covalent radii plus 0.1 Å, and hollows of different stacking aren't told apart.", "search": "The learned potential PET-MAD began 18 scans and 40 guesses with the bonds half made, and refined the lowest, which it also tried at 24 other places. Another learned potential climbed from 32 copies of the lowest tops. DFT tried 4 of the lowest paths, and a lower one may exist. Moves between sites and conformers are taken to be faster than the step. One calculator jumped between all these structures, which is the likely cause of any warning on its trajectory's energy.", "known_errors": ["Against 15 barriers of small molecules on Ru, Rh, Ir and NiAl, derived from measurements (three are those of functionals that match molecular beams, one of them RPBE), the mean absolute error was 0.41 eV (46% of the mean size) in rev-vdW-DF2, 0.50 (55%) in r²SCAN+rVV10, 0.35 (39%) in optB88-vdW and 0.16 (18%) in RPBE. On average rev-vdW-DF2 put the 7 from the gas 0.56 eV (77%) too low, the 5 splittings on the surface 0.29 eV (31%) too low and the 3 recombinations 0.28 eV (22%) too high. In rev-vdW-DF2, 29 differences between them of over 0.2 eV (0.87 on average) were 58% off, and 86% had the right sign. So rev-vdW-DF2 missed our pass mark (0.2 eV and 25%, with differences under 50% off and 85% right in sign). RPBE met it. Trends between faces are barely tested. No measured case had a halogen, a precursor or a large ligand, or was on Mo or a silicide.", "In all 26 whole reactions that were checked against tabulated enthalpies (of metal halides, carbonyls and RuO₄), all four methods put the way from the gaseous precursor to the film too far uphill, by a mean 1.6 to 1.9 eV a molecule (47% to 57% of the mean size). Their spread doesn't show this error, and how it's shared among the steps is unknown.", "A random 162 steps were searched again on PET-MAD alone, about three times as hard and from another seed. In rev-vdW-DF2 its top was over 0.1 eV lower (about 14% of a typical barrier) in 24, and that much higher in 11. Only 10 of the lower ones were converged saddles that lead to the products, and those were at most 0.5 eV lower.", "As a test of the program alone, VASP made r²SCAN+rVV10 single points on the same structures for 1099 steps of smaller fragments without spin. Its barriers differed from our DFT code's by a mean 0.004 eV (0.6% of their mean size), and by at most 0.03."], "outcome": "The top is a saddle that was converged on DFT's forces, with a negative curvature along its mode. DFT relaxations from its two sides gave the structures before and after it. Those could stop at 0.05 eV/Å, so either may be a shelf and no true minimum.", "top_above_the_reactants_eV": {"rev-vdW-DF2": 0.66, "r²SCAN+rVV10": 0.73, "optB88-vdW": 0.66, "RPBE": 0.56, "range": "0.17 eV, 26% of their mean size (0.07 eV without RPBE)"}, "top_above_the_free_molecule_eV": {"rev-vdW-DF2": -2.36, "r²SCAN+rVV10": -2.51, "optB88-vdW": -2.41, "RPBE": -0.54, "range": "1.97 eV, 101% of their mean size (0.15 eV without RPBE)", "signs": "agree"}, "reaction_energy_eV": {"rev-vdW-DF2": -0.04, "r²SCAN+rVV10": -0.01, "optB88-vdW": 0.0, "RPBE": -0.35, "range": "0.35 eV, of values near zero (0.04 eV without RPBE)", "signs": "too near zero to tell"}, "rates": {"about": "By transition-state theory, at kT/h over the highest in free energy of the top and the two sides, with no tunnelling, diffusion or count of equivalent paths. Where two fragments meet, a constant is per site, and is to be multiplied by both coverages. The adsorbate's atoms vibrate harmonically on a rigid slab, with imaginary modes and those under 50 cm⁻¹ raised to that, which understates the entropy of what is loosely bound.", "°C": [200, 300, 400], "forward": {"rev-vdW-DF2_zero_point_change_to_the_top_eV": -0.06, "rev-vdW-DF2_prefactor_over_the_top_at_300_°C_per_s": "4.0e+13", "log10_rate_constant_per_s": {"rev-vdW-DF2": [7.2, 8.4, 9.2], "r²SCAN+rVV10": [6.5, 7.8, 8.7], "optB88-vdW": [7.2, 8.3, 9.2], "RPBE": [8.3, 9.3, 10.0], "range": [1.8, 1.5, 1.3], "range_without_RPBE": [0.7, 0.6, 0.5]}}, "backward": {"rev-vdW-DF2_zero_point_change_to_the_top_eV": -0.03, "rev-vdW-DF2_prefactor_over_the_top_at_300_°C_per_s": "2.3e+12", "log10_rate_constant_per_s": {"rev-vdW-DF2": [5.2, 6.4, 7.3], "r²SCAN+rVV10": [4.8, 6.1, 7.1], "optB88-vdW": [5.6, 6.8, 7.6], "RPBE": [2.9, 4.6, 5.8], "range": [2.7, 2.2, 1.8], "range_without_RPBE": [0.8, 0.7, 0.5]}}, "from_the_gas": {"about": "Of an ideal gas that is trapped at every collision, and then either leaves or takes this step, on 15 sites a nm².", "collisions_per_site_and_s_at_10_Pa": [6100.0, 5600.0, 5100.0], "log10_chance_per_collision": {"rev-vdW-DF2": [0.0, 0.0, 0.0], "r²SCAN+rVV10": [0.0, 0.0, 0.0], "optB88-vdW": [0.0, 0.0, 0.0], "RPBE": [-2.5, -3.4, -3.9], "range": [2.5, 3.4, 3.9], "range_without_RPBE": [0.0, 0.0, 0.0]}}}, "in_rev-vdW-DF2": {"apart": {"Al(CH3CH(CH3)O)(N(CH3)2)2*": "Al to 3 Al and 1 Ti; O to 1 Al; N to 1 Al (×2)", "Al(CH3CH(CH3)O)(N(CH3)2)*": "Al to 4 Al and 1 Ti; O to 1 Al; N to 1 Al", "N(CH3)2*": "N to 2 Al"}, "along_the_path": {"before": {"eV_against_the_top_on_the_structures_mesh": -0.66, "parting_Al1–N17_Å": 1.99, "bonded": "Al to 3 Al and 1 Ti; O to 1 Al; N to 1 Al (×2)"}, "top": {"eV_against_the_top_on_the_structures_mesh": 0.0, "parting_Al1–N17_Å": 3.02, "bonded": "Al to 4 Al and 1 Ti; O to 1 Al; N to 1 Al (×2)"}, "after": {"eV_against_the_top_on_the_structures_mesh": -0.62, "parting_Al1–N17_Å": 3.85, "bonded": "Al to 4 Al and 1 Ti; O to 1 Al; N to 2 Al; N to 1 Al"}}, "at_the_top": {"bonds_to_the_slab_Å": {"Al1–Ti(s)": [2.6], "Al1–Al(s)": [2.68, 2.7, 2.94, 3.16], "O12–Al(s)": [1.93], "N17–Al(s)": [1.89], "N26–Al(s)": [2.12]}, "own_bonds_Å": {"C2–C6": 1.52, "C6–C8": 1.52, "Al1–O12": 1.84, "C6–O12": 1.46, "C13–N17": 1.46, "N17–C18": 1.45, "Al1–N26": 1.95, "C22–N26": 1.48, "N26–C27": 1.48}, "bader_charge_e": -1.59, "bader_charges_e": {"Al1": 1.07, "C2": 0.01, "C6": 0.46, "C8": 0.02, "O12": -1.46, "C13": 0.33, "N17": -1.35, "C18": 0.33, "C22": 0.29, "N26": -1.49, "C27": 0.3}, "work_function_eV": {"clean": 4.31, "with_it": 3.57}, "d_band_centre_of_the_bonded_atoms_when_clean_eV": 1.23, "largest_move_of_a_slab_atom_Å": 0.23, "wavenumbers_cm-1": "111i 56 67 76 86 90 100 118 131 158 176 187 198 199 214 219 224 241 246 256 264 267 292 298 344 359 396 429 478 503 508 561 820 887 901 914 918 926 1019 1038 1066 1073 1086 1096 1108 1126 1130 1132 1150 1204 1215 1310 1322 1349 1364 1383 1383 1404 1405 1409 1413 1416 1426 1428 1436 1437 1438 1440 1453 1457 1458 2814 2822 2849 2876 2885 2895 2897 2937 2939 2945 2948 2955 2956 2971 2988 3006 3011 3018 3037", "structure_Å": "Al1 0.00 0.00 1.27; C2 -3.35 -1.75 3.18; H3 -4.07 -1.66 2.36; H4 -3.91 -1.74 4.13; H5 -2.84 -2.73 3.10; C6 -2.33 -0.62 3.17; H7 -2.86 0.35 3.22; C8 -1.34 -0.74 4.32; H9 -0.56 0.03 4.26; H10 -0.86 -1.72 4.30; H11 -1.86 -0.62 5.28; O12 -1.61 -0.63 1.91; C13 -0.02 -3.93 2.78; H14 -0.23 -3.62 3.83; H15 -0.98 -4.22 2.31; H16 0.61 -4.84 2.84; N17 0.62 -2.86 2.03; C18 1.85 -2.45 2.68; H19 1.66 -2.06 3.70; H20 2.57 -3.29 2.80; H21 2.37 -1.67 2.10; C22 -0.70 2.42 2.82; H23 -0.82 2.08 3.86; H24 -0.49 3.51 2.84; H25 -1.65 2.26 2.29; N26 0.40 1.70 2.14; C27 1.63 1.85 2.94; H28 1.92 2.91 3.02; H29 2.47 1.31 2.46; H30 1.50 1.45 3.96; Ti(s) 0.41 -0.27 -1.28; Al(s) 2.80 0.53 -0.09; Al(s) -2.14 -1.11 0.11; Al(s) 0.68 2.36 0.14; Al(s) 0.24 -2.73 0.19"}}, "notes": ["Whatever has over nine atoms other than H is in a wider cell than the rest. Each energy is taken against its own cell's clean slab.", "No barrier was sought between the gas and its adsorbed state."], "run_times": ["a search for a fragment's poses with the learned potential PET-MAD (142 atoms): 944 s on 16 vCPUs (AMD EPYC).", "a search for a step's saddles with the learned potential PET-MAD (142 atoms): 1,397 s on 16 vCPUs (AMD EPYC).", "rev-vdW-DF2 search for a saddle and its ends in our DFT code, with the learned potential PET-MAD choosing the steps, 2 runs (142 atoms): 1,567 to 2,128 s each on 16 vCPUs (Intel Xeon).", "rev-vdW-DF2 relaxation of a slab in our DFT code (112 atoms): 39 s on 16 vCPUs (AMD EPYC).", "rev-vdW-DF2 single point on a slab in our DFT code, with a search for lower electronic states, 3 runs (112 to 142 atoms): 21 to 216 s each on 16 vCPUs (AMD EPYC).", "r²SCAN+rVV10 single point on a slab in our DFT code, with a search for lower electronic states, 2 runs (112 to 142 atoms): 121 to 177 s each on 16 vCPUs (AMD EPYC).", "optB88-vdW single point on a slab in our DFT code, with a search for lower electronic states, 2 runs (112 to 142 atoms): 41 to 186 s each on 16 vCPUs (AMD EPYC, Intel Xeon).", "RPBE single point on a slab in our DFT code, with a search for lower electronic states, 2 runs (112 to 142 atoms): 27 to 33 s each on 16 vCPUs (AMD EPYC).", "searches for saddles and their ends with a learned potential, and not DFT (142 atoms): 51 s on one shared H100.", "rev-vdW-DF2 force constants of an adsorbate by finite differences in our DFT code, 5 runs (142 atoms): 800 to 2,287 s each on 16 vCPUs (AMD EPYC, Intel Xeon)."]}